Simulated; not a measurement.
{"step": "Ir(CH2CHCH2)3* + H* → Ir(CH2CHCH2)2* + CH3CHCH2*", "covered_by": "H*, 10 in the cell, or 5.5 a nm²", "face": "Ir(211)", "about": "Part of a network of reactions for the thermal atomic layer deposition of Ir on itself. The slab was cut from the crystal at rev-vdW-DF2's lattice (a = 3.859 Å), and is 8.5 Å thick, with its lowest 50% of atoms held. It has (111) terraces three atoms wide, between (100) steps. In rev-vdW-DF2's tests of this slab with Cl, CO and an adatom, a finer k-mesh than the energies' moved an energy of adsorption by up to 0.008 eV (0.4%), a wider cell (where the site was the same) by 0.009 eV (0.5%), and more held layers by 0.02 eV (1.2%), where the percentages are of those energies' mean size.", "method": "Plane-wave PAW DFT in our DFT code. rev-vdW-DF2 made the structures and vibrations, from starts that learned potentials proposed, and r²SCAN+rVV10, optB88-vdW and RPBE are single points on those structures. optB88-vdW is close kin to rev-vdW-DF2, so their agreement shows little. RPBE has no dispersion, so it binds large fragments too weakly, to the slab and to each other. A star marks what is adsorbed. Energies are electronic, with no zero-point energy unless they say so. PET-MAD ran with D3 dispersion. The slab is Ir120, with its lowest 60 atoms held, in a cell of 1.82 nm² by 25 Å, with a dipole correction. Its k-mesh is 2×2 shifted for structures and 2×2 shifted for energies, which are extrapolated from a Gaussian smearing of 0.2 eV. Each energy had a search for lower electronic states. rev-vdW-DF2's also tested for a magnet, and the other methods have spin only where it found one. In a bond or a structure the slab's atoms are marked (s) and the layer's (l), and z is from the slab's highest atom under the layer alone. Atoms count as bonded within 1.22 times the sum of their covalent radii plus 0.1 Å, and hollows of different stacking aren't told apart. Wavenumbers are with the slab held still, so by the reduced mass the stretch of a bond to one of its atoms is too low, by up to about half where that atom is much the lighter. The layer is held still too, so the stretch of a heavy atom's bond to one of its light atoms can be several times too low. The layer's copies are spectators, and whatever the equation names is added to them. Every structure has that same count, which stay whole on the slab but are arranged anew, and its energy is taken against the layer alone, as its own search arranged it, which needn't be the lowest way. What is added can squeeze the spectators into the rest of a small cell, which can cost more than on a wide face at this coverage. Only a metal atom that is added, bare or in a complex, may bond to spectators, and not if one of its ligands is their like. Any other bond to one counts as another species, and so as another step. Whether such a layer would form, or last at a process's temperature, isn't tested here. Each reactant and product is at its lowest found, in a cell of its own with the whole layer. But Ir(CH2CHCH2)3* was sought by landing the free molecule, so a lower form may lie behind a barrier. A path may pass through such a form, and the values still count from the given one.", "the_layer_alone_in_rev-vdW-DF2": {"copies_by_their_bonds": {"H to 2 Ir": 10}}, "search": "The learned potential PET-MAD began 64 scans, and refined the lowest. DFT tried 1 of its lowest paths, and a lower one may exist. Moves between sites, of the spectators too, are taken to be faster than the step.", "known_errors": ["Against 15 barriers of small molecules on Ru, Rh, Ir and NiAl, derived from measurements (three are those of functionals that match molecular beams, one of them RPBE), the mean absolute error was 0.41 eV (46% of the mean size) in rev-vdW-DF2, 0.50 (55%) in r²SCAN+rVV10, 0.35 (39%) in optB88-vdW and 0.16 (18%) in RPBE. On average rev-vdW-DF2 put the 7 from the gas 0.56 eV (77%) too low, the 5 splittings on the surface 0.29 eV (31%) too low and the 3 recombinations 0.28 eV (22%) too high. In rev-vdW-DF2, 29 differences between them of over 0.2 eV (0.87 on average) were 58% off, and 86% had the right sign. So rev-vdW-DF2 missed our pass mark (0.2 eV and 25%, with differences under 50% off and 85% right in sign). RPBE met it. Trends between faces are barely tested. No measured case had a halogen, a precursor or a large ligand, or was on Mo or a silicide.", "In all 26 whole reactions that were checked against tabulated enthalpies (of metal halides, carbonyls and RuO₄), all four methods put the way from the gaseous precursor to the film too far uphill, by a mean 1.6 to 1.9 eV a molecule (47% to 57% of the mean size). Their spread doesn't show this error, and how it's shared among the steps is unknown.", "That check is of clean faces. Among spectators only two values were checked, water's binding among O on Ru and CO's barrier to burning among O on Rh (with 0.44 of a layer, against the measured 0.5), and the mean absolute error was 0.18 eV (20% of the mean size) in rev-vdW-DF2, 0.33 (37%) in r²SCAN+rVV10, 0.18 (21%) in optB88-vdW and 0.27 (30%) in RPBE. These are too few for a pass.", "A lower arrangement may exist. A fragment that is no step's reactant has seldom had such a start.", "Of 161 random states and tops on covered faces, a search twice as long from another seed found one lower by over 0.1 eV for 29 (18%), by 1.12 eV at most, and only a higher one for 25. It found one for 1 of the 2 that had none.", "In 14 random cases with no spin in the narrower cells, VASP's r²SCAN+rVV10 gave the saddles' heights over their two ends within 0.008 eV of this program's on average (1.0% of their mean size), and 0.04 eV at worst."], "outcome": "On the lowest proposed path DFT couldn't converge this step's saddle, so the barrier is only an estimate, which may be too high or too low. The top is no stationary point: DFT relaxed it with its reacting coordinates held where PET-MAD's path was highest, and with springs on any other bond within the adsorbate that was about to part. ", "in_rev-vdW-DF2": {"apart": {"Ir(CH2CHCH2)3*": "Ir to 5 Ir; C to 1 Ir (×4); C to 2 Ir; H to 1 Ir", "H*": "H to 2 Ir"}, "at_the_top": {"bonds_to_the_slab_Å": {"Ir1–Ir(s)": [2.63, 2.65, 2.75, 2.83, 2.9], "C2–Ir(s)": [2.14, 2.5], "H3–Ir(s)": [1.9], "C7–Ir(s)": [2.18], "H8–Ir(s)": [1.89], "C10–Ir(s)": [2.16], "C13–Ir(s)": [2.2], "C18–Ir(s)": [2.11], "C21–Ir(s)": [2.15], "H26–Ir(s)": [1.86, 1.91, 1.92]}, "own_bonds_Å": {"C2–H3": 1.19, "Ir1–C5": 2.14, "C2–C5": 1.48, "Ir1–C7": 2.5, "C5–C7": 1.46, "C7–H8": 1.19, "C10–C13": 1.43, "Ir1–C15": 2.13, "C13–C15": 1.49, "C18–C21": 1.49, "Ir1–C23": 2.19, "C21–C23": 1.49}, "bader_charge_e": -0.35, "bader_charges_e": {"Ir1": 0.34, "C2": -0.16, "C5": -0.05, "C7": -0.21, "C10": -0.11, "C13": -0.09, "C15": -0.09, "C18": -0.13, "C21": -0.09, "C23": -0.09}, "work_function_eV": {"the_layer_alone": 5.71, "with_it": 4.68}, "wavenumbers_cm-1": "303i 81 97 107 126 138 171 183 196 221 242 278 328 368 375 410 420 424 430 442 458 485 515 530 564 604 620 625 719 727 744 754 838 845 847 884 908 911 929 944 990 1005 1016 1018 1037 1057 1080 1093 1123 1146 1157 1172 1179 1183 1294 1296 1326 1345 1381 1396 1400 1418 1458 2034 2073 2858 2916 2929 2944 2965 2972 2980 2990 2993 3038 3043 3092 3129", "to_the_nearest_spectators_Å": ["H3–H(l) 2.24", "H14–H(l) 2.51", "H3–H(l) 2.85"]}}, "notes": ["Some of the clean face's values are from a cell of another width.", "The clean face's top is no saddle."], "run_times": ["a search for a fragment's layers with the learned potential PET-MAD (163 atoms): 3,599 s on 16 vCPUs (AMD EPYC).", "anneals by molecular dynamics, and relaxations with a learned potential, and not DFT (130 atoms): 64 s on one shared H100.", "relaxations with a learned potential, and not DFT (130 atoms): 1 s on one shared H100.", "rev-vdW-DF2 relaxation of a slab in our DFT code, 4 runs (130 atoms): 131 to 173 s each on 16 vCPUs (AMD EPYC).", "rev-vdW-DF2 single point on a slab in our DFT code, with a search for lower electronic states, 4 runs (130 to 156 atoms): 121 to 458 s each on 16 vCPUs (AMD EPYC).", "a search for a fragment's poses with the learned potential PET-MAD (145 atoms): 1,991 s on 16 vCPUs (Intel Xeon).", "a search for a step's saddles with the learned potential PET-MAD, 2 runs (146 to 156 atoms): 6,773 to 8,558 s each on 16 vCPUs (AMD EPYC, Intel Xeon).", "a search for a fragment's poses among spectators with the learned potential PET-MAD (155 atoms): 2,537 s on 16 vCPUs (Intel Xeon).", "rev-vdW-DF2 search for a saddle and its ends in our DFT code, with the learned potential PET-MAD choosing the steps (156 atoms): 4,991 s on 16 vCPUs (AMD EPYC).", "r²SCAN+rVV10 single point on a slab in our DFT code, with a search for lower electronic states, 2 runs (130 to 156 atoms): 514 to 549 s each on 16 vCPUs (AMD EPYC, Intel Xeon).", "optB88-vdW single point on a slab in our DFT code, with a search for lower electronic states, 2 runs (130 to 156 atoms): 162 to 171 s each on 16 vCPUs (Intel Xeon).", "RPBE single point on a slab in our DFT code, with a search for lower electronic states, 2 runs (130 to 156 atoms): 70 to 90 s each on 16 vCPUs (AMD EPYC).", "rev-vdW-DF2 force constants of an adsorbate by finite differences in our DFT code, 5 runs (156 atoms): 1,323 to 1,729 s each on 16 vCPUs (AMD EPYC)."]}